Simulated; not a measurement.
{"formula": "CaGa2Bi", "space_group": "P4/mmm", "property": "electric field gradients and quadrupole couplings", "method": {"name": "r²SCAN", "program": "dft", "known_error": "In our tests on 74 crystals, 83 quadrupole couplings of various elements lay typically 10% from the measured ones, and within 25% four times in five, though small ones can be far off."}, "notes": ["The gradients are for atoms at rest. Vzz is the tensor's principal value of largest size. A coupling is the size of eQVzz/h, for the isotope's tabulated quadrupole moment Q (Stone, IAEA, INDC(NDS)-0833, 2021, and for Bi arXiv:2503.19488). The gradients are calculated with harder PAW data than usual, which can change the gradients at elements other than Bi by about a tenth.", "Spin–orbit coupling is left out, which can move the gradients at and beside Bi. In our tests it moved some heavy elements' by next to nothing, and Bi's in Bi₂Se₃ by over half."], "caution": "Some of these results are doubtful; see the notes after them.", "values": {"sites": {"Ca": {"Vzz_1e21_V_per_m2": 0.08, "asymmetry": 0.0, "isotope": "43Ca", "quadrupole_coupling_size_MHz": 0.078, "highest_NQR_line_MHz": 0.017}, "Ga": {"Vzz_1e21_V_per_m2": 3.51, "asymmetry": 0.77, "isotope": "69Ga", "quadrupole_coupling_size_MHz": 14.5, "highest_NQR_line_MHz": 7.94}, "Bi": {"Vzz_1e21_V_per_m2": 47.2, "asymmetry": 0.0, "Vzz_axis": "along c", "isotope": "209Bi", "quadrupole_coupling_size_MHz": 482, "highest_NQR_line_MHz": 80.3}}}, "structure": {"cell": {"a": 4.564, "c": 4.646}, "sites": [["Ca", "1a", 0, 0, 0], ["Ga", "2e", 0, 0.5, 0.5], ["Bi", "1c", 0.5, 0.5, 0]], "relaxed_in": "r²SCAN", "starting_structure": "a calculated one from the Alexandria database"}, "ground_state": {"method": "r²SCAN", "program": "dft", "energy_above_hull_meV_per_atom": 187, "magnetic_order": "none"}, "notes_on_the_results": {"notes": ["By Löwdin's projections, Bi's p orbital along the axis of Vzz holds 0.94 electrons, and the two across it 1.15 each on average. These counts move charge from anions to cations, so they compare only between sites with like neighbours, and to about 0.03 electron. In our tests such counts followed large changes of a gradient, but not always those of about 10%.", "At Ca and Ga, a coarser mesh of k-points may change the gradient by up to a quarter, or by 0.04 × 10²¹ V/m² where it is small."]}, "run_times": {"this_property": ["r²SCAN single point with electric field gradients (4 atoms, 10,368 k-points, 800 eV cutoff): 45 s on 16 vCPUs (Intel Xeon).", "r²SCAN single point with electric field gradients (4 atoms, 3,888 k-points, 800 eV cutoff): 38 s on 4 vCPUs (AMD EPYC).", "r²SCAN single point (4 atoms, 2,178 k-points): 32 s on 4 vCPUs (Intel Xeon).", "Together these used 17 vCPU-minutes."]}}